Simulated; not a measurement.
{"formula": "AgCuCdSiTe4", "space_group": "I-4", "property": "point defect", "of": {"defect": "Mn on Cu's site"}, "method": {"name": "r²SCAN+rVV10 supercell at one k-point, searched from several starting structures in PBEsol, corrected for its size, and set against HSE06's band edges", "program": "VASP 6.6.1, with our DFT code for the band edges and the permittivity, and pydefect 0.10.1 for the correction", "known_error": "Twenty-nine levels of Ti to Cu, nearly all in tetrahedral semiconductors, were 0.2 eV from measured ones on average, but both in gaps of over 3.5 eV were 0.8 too high; formation energies were 0.5 eV off for Schottky and Frenkel pairs, nearly all in halides, and a like calculation of neutral oxygen vacancies was 0.8 eV off."}, "notes": ["Charges from +4 to −2 were calculated, in a supercell of 48 atoms whose images lie 11.5 Å apart. There, at one mean-value k-point, away from Γ, VASP relaxed 36 defect structures with PBEsol, and then, with r²SCAN+rVV10, the best at each charge that the defect held. A relaxation stops, often at its first step in the second functional, once it is predicted to gain under 4 meV more in the first or 8 meV in the second, and that gain is counted. One that runs out of steps may have up to 50 meV left. The size correction (after Kumagai and Oba) uses a static permittivity of 11.9 to 12.7 by axis.", "Where Mn has a partly filled d or f shell, its levels are less sure, since r²SCAN misplaces such a shell.", "Only the nearest neighbours are listed, so longer bonds may be left out.", "The remaining notes are on the crystal's structure and ground state.", "r²SCAN+rVV10 puts Cu's and Ag's filled d levels too high, so such a compound's gap is typically 0.6 to 1.1 eV too narrow, and can close.", "With spin–orbit coupling a gap in r²SCAN+rVV10 is usually too narrow, so it needn't be nearer the real one than the gap without."], "caution": "Some of these results are doubtful; see the notes after them.", "structure": {"cell": {"a": 6.231, "c": 12.021}, "sites": [["Ag", "2a", 0, 0, 0], ["Cu", "2b", 0, 0, 0.5], ["Cd", "2c", 0, 0.5, 0.25], ["Si", "2d", 0, 0.5, 0.75], ["Te", "8g", 0.2151, 0.2581, 0.6214]], "relaxed_in": "r²SCAN+rVV10", "starting_structure": "a calculated one from the Open Quantum Materials Database"}, "values": {"host_band_gap_eV": 1.16, "stable_charges": [1, 0], "further_charges_may_be_stable": true, "transition_levels": [{"charges": "+1/0", "above_valence_band_eV": null, "below_conduction_band_eV": null}], "formation_energy_with_fermi_level_at_valence_band_top_eV": {"+1": 0.12, "0": null}, "formation_energy_with_fermi_level_in_mid_gap_eV": 0.7, "growth_for_these_energies": {"favours_the_defect": "most", "chemical_potentials_from_elements_at_0_K_eV": {"Mn": -1.21, "Cu": -0.22}, "in_equilibrium_with": ["the phases into which the crystal would decompose, in its place", "solid CdTe from the Materials Project", "solid Si₂Te₃ from our own calculations", "solid Ag₈SiTe₆ from Alexandria", "solid Cu₃SiTe₄ from Alexandria", "solid MnSiTe₃ (structure by analogy)"]}, "unpaired_electrons": {"+1": 5}}, "ground_state": {"method": "r²SCAN+rVV10", "program": "our DFT code", "energy_above_hull_meV_per_atom": 12, "magnetic_order": "none"}, "notes_on_the_results": {"notes": ["Aligned by the mean electrostatic potential, HSE06's valence-band top lies 0.37 eV below r²SCAN+rVV10's, and its conduction-band bottom 0.15 eV above r²SCAN+rVV10's, whose gap is 0.64 eV with the supercell's settings. These values leave out spin–orbit coupling, which narrows the ground state's gap by 0.18 eV. Unless it is said below, a deep level stays put while those edges move, so its depth changes by that edge's shift.", "The level (+1/0) isn't given: a further electron may well be held like the one before it, but this method can't show how deeply. It isn't known whether the defect can turn negative.", "At a charge of +1, with five unpaired electrons and 96% of the atoms' spin on one Mn, it has 4 Te at 2.70 Å, where Cu had 4 Te at 2.55 Å.", "These energies put the crystal 12 meV per atom above its competing phases of other formulas, which is within the functional's error, so it is taken as level with them, which narrows the chemical potentials' range or fixes them.", "These further numbers aren't settled. By r²SCAN+rVV10's own states, at +4, +3, +2, +1, 0, −1 and −2, (+1/0) lies 0.10 eV inside the conduction band.", "These numbers aren't settled, and are only for information. With the Fermi level at the valence-band top, the formation energy came out at 1.27 eV or less at a charge of 0. A bound isn't a run's energy, but that of the next charge with a weakly bound carrier added.", "With the Fermi level at the valence-band top, the formation energy is 2.66 eV at a charge of +2, 3.10 eV at −1 and 4.98 eV at −2. By these runs those charges are never stable, and in a larger cell the defect may not keep them.", "Elemental Mn is taken as antiferromagnetic, body-centred cubic δ-Mn. That came out below α-Mn, the real form at room temperature, in the collinear magnetic orders that we calculated."]}, "run_times": {"this_property": ["Our DFT code, r²SCAN single point, 2 runs (8 atoms): 13 s (36 k-points) and 16 s (200 k-points) on 4 vCPUs.", "Our DFT code, r²SCAN single point with band energies, 3 runs (8 atoms): from 21 s (5×5×5 k-mesh, bands at 3 k-points) to 62 s (5×5×5 k-mesh, bands at 87 k-points) on 4 vCPUs (Intel Xeon), summing to 1.8 min.", "Our DFT code, HSE06 single point with band energies (8 atoms, 75 k-points, bands at 1 k-point): 65 s on 16 vCPUs (AMD EPYC).", "Our DFT code, HSE06 single point (8 atoms, 75 k-points): 52 s on 16 vCPUs (AMD EPYC).", "Our DFT code, r²SCAN DFPT Γ-point phonons, permittivity and Born charges with their ground state (8 atoms, 200 k-points, further k-points of its own for the field's response): 1.9 min on 16 vCPUs (AMD EPYC).", "pydefect, finite-size charge corrections, 36 runs: 2 to 4 s each on 4 vCPUs (AMD EPYC), summing to 93 s.", "Its runs, timed or not, include those on the perfect crystal, and any on an element, but not those behind its hull of competing phases."]}}